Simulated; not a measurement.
{"formula": "YScPd2Al4", "space_group": "Amm2", "property": "Bader charges", "method": {"name": "r²SCAN, with Bader's analysis of the density", "program": "our DFT code", "known_error": "In our tests on over 100 crystals, our DFT code's and VASP's mean charges of an element differed by 0.01 e in the median, and by about 0.3 e at most, in perchlorates, where our DFT code's match a calculation with all the electrons."}, "notes": ["Sites are numbered by element in the order of the structure's list, and are given only where an element's atoms differ by 0.05 e or more.", "A Bader charge is not an oxidation state: in a salt it's usually smaller, and in an alloy it also counts how the atoms share the space.", "Our own script averages the atoms' charges, and gives any maximum of the density on a bond between two like atoms of a non-metal or metalloid to those atoms.", "Electrons between the atoms, as in an electride, count as an atom's unless the density has a maximum there."], "values": {"mean_charges_e": {"Y": 1.63, "Sc": 1.55, "Pd": -3.19, "Al": 0.8}, "charges_of_unlike_sites_e": {"Pd1": -3.03, "Pd2": -3.35, "Al1": 0.72, "Al2": 0.88}, "mean_basin_volumes_Å3": {"Y": 15.4, "Sc": 12.3, "Pd": 31.1, "Al": 13.7}}, "structure": {"cell": {"a": 6.828, "b": 4.251, "c": 9.979}, "sites": [["Y", "2a", 0, 0, 0], ["Sc", "2b", 0.5, 0, 0.1446], ["Pd", "2a", 0, 0, 0.2821], ["Pd", "2b", 0.5, 0, 0.865], ["Al", "4c", 0.2033, 0, 0.711], ["Al", "4c", 0.3061, 0, 0.4294]], "relaxed_in": "r²SCAN", "starting_structure": "a calculated one from the Open Quantum Materials Database"}, "ground_state": {"method": "r²SCAN", "program": "our DFT code", "energy_above_hull_meV_per_atom": 10, "magnetic_order": "none"}, "run_times": {"this_property": ["Our DFT code, r²SCAN single point with Bader charges (8 atoms, 600 k-points): 41 s on 4 vCPUs (AMD EPYC)."]}}